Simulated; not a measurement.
{"formula": "CuN3", "space_group": "I4_1/amd", "property": "orbital make-up of the electronic states", "method": {"name": "r²SCAN+rVV10, with Löwdin's projections of the states", "program": "our DFT code", "known_error": "In our tests on 61 crystals, our DFT code and VASP agreed within 0.05 eV on a centre and 1 point on a share nine times in ten, but another choice of orbitals often changes a share by 10 to 60% of itself, and typically moves a centre by 0.1 eV, or by 0.3 for an early metal's d and 0.7 for a metal's p."}, "notes": ["Our DFT code projects the states on free atoms' orbitals, made orthogonal by Löwdin's method, and our own script averages over energy, so counts and shares are approximate.", "A shell's centre is the mean energy of the middle 80% of its filled states, over all its element's atoms, and its marks are the means around their 10% and 90% points. Its count includes its share of the bonds, so a formally empty shell has one too.", "Energies are from the valence-band top, and states are counted down to −12 eV. A shell may have gaps between its marks, so its centre is a mean and needn't be a level. Weight in a distant band can pull a mark far out, and the centre too.", "The shares of the highest filled and the lowest empty state are means over any states that are degenerate with them. Those within 0.3 eV can differ, since a flatter band nearby can outweigh that state.", "The rest of the states lies in shells that aren't named, such as most elements' outer s, or in no orbital, as between the atoms. Most metals' empty p shells aren't projected on, so their neighbours' counts and shares take in part of that weight.", "The remaining notes are on the crystal's structure and ground state.", "r²SCAN makes azides too stable beside N₂. So an azide can seem stable though the real one would release energy by giving off N₂."], "caution": "Some of these results are doubtful; see the notes after them.", "structure": {"origin_choice": 2, "cell": {"a": 7.916, "c": 5.81}, "sites": [["Cu", "8c", 0, 0, 0], ["N", "8d", 0, 0, 0.5], ["N", "16h", 0, 0.0653, 0.6824]], "relaxed_in": "r²SCAN+rVV10", "starting_structure": "a calculated one from the Materials Project"}, "values": {"filled_shells": {"Cu 3d": {"electrons_per_atom": 9.7, "centre_eV": -1.83, "lower_mark_eV": -3.6, "upper_mark_eV": -0.9}, "N 2p": {"electrons_per_atom": 3.3, "centre_eV": -7.03, "lower_mark_eV": -10.1, "upper_mark_eV": -2.1}}, "shares_within_0.3_eV_of_the_valence_band_top_percent": {"Cu 3d": 56, "N 2p": 37, "the rest": 6}, "shares_within_0.3_eV_of_the_conduction_band_bottom_percent": {"N 2p": 63, "Cu 3d": 6, "the rest": 32}, "shares_of_the_highest_filled_state_percent": {"Cu 3d": 54, "N 2p": 41, "the rest": 5}, "shares_of_the_lowest_empty_state_percent": {"N 2p": 73, "the rest": 27}}, "ground_state": {"method": "r²SCAN+rVV10", "program": "our DFT code", "energy_above_hull_meV_per_atom": 598, "magnetic_order": "none"}, "notes_on_the_results": {"notes": ["What a shell has below the lowest energy that is counted, as in the 2s bands of N, O and F, is left out, so its count can be short. That limit may run through a band here, so the marks and centres of N 2p may depend on it.", "The remaining notes are on the crystal's structure and ground state.", "The crystal's relaxation began in space group I4_1/a with 16 atoms in the primitive cell, and ended within 0.03 Å of the higher symmetry of space group I4_1/amd.", "The crystal's strongest bonds, judged by their lengths, formed chains before its relaxation, and now form a three-dimensional network.", "At its size, the gap in r²SCAN+rVV10 is typically 20 to 40% too narrow, by our tests, and can be under half the real one."]}, "run_times": {"this_property": ["Our DFT code, r²SCAN+rVV10 single point with density of states (16 atoms, 6×6×6 k-mesh, 12×12×12 k-mesh for the density of states): 11 s on 16 vCPUs (AMD EPYC)."]}}